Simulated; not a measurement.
{"formula": "MgCoMnF6", "space_group": "P-31c", "property": "Bader charges", "method": {"name": "r²SCAN+U (U = 2.3 eV on Co and 1.7 eV on Mn), with Bader's analysis of the density", "program": "our DFT code", "known_error": "In our tests on over 100 crystals, our DFT code's and VASP's mean charges of an element differed by 0.01 e in the median, and by about 0.3 e at most, in perchlorates, where our DFT code's match a calculation with all the electrons."}, "notes": ["A Bader charge is not an oxidation state: in a salt it's usually smaller, and in an alloy it also counts how the atoms share the space.", "Our own script averages the atoms' charges, and gives any maximum of the density on a bond between two like atoms of a non-metal or metalloid to those atoms.", "The remaining notes are on the crystal's structure and ground state.", "In our tests on five chlorides and bromides, the gap in r²SCAN with a U was up to 1.5 eV too narrow. We have tested no fluoride, whose gap may be several eV too narrow.", "r²SCAN+U can choose the wrong magnetic order, or give one to a crystal that really has none."], "structure": {"cell": {"a": 5.193, "c": 9.076}, "sites": [["Mg", "2c", "1/3", "2/3", 0.25], ["Co", "2d", "2/3", "1/3", 0.25], ["Mn", "2b", 0, 0, 0], ["F", "12i", 0.0088, 0.3459, 0.1331]], "relaxed_in": "r²SCAN+U (U = 2.3 eV on Co and 1.7 eV on Mn)", "starting_structure": "a calculated one from the Alexandria database"}, "values": {"mean_charges_e": {"Mg": 1.79, "Co": 1.54, "Mn": 1.68, "F": -0.83}, "mean_basin_volumes_Å3": {"Mg": 4.4, "Co": 9.2, "Mn": 10.2, "F": 13.7}}, "ground_state": {"method": "r²SCAN+U", "program": "our DFT code", "energy_above_hull_meV_per_atom": 19, "magnetic_order": "ferrimagnetic"}, "run_times": {"this_property": ["Our DFT code, r²SCAN+U single point with Bader charges (18 atoms, 196 k-points, spin-polarised): 19 s on 16 vCPUs (AMD EPYC)."]}}